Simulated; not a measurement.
{"formula": "PdAu6Al2", "space_group": "C2/m", "property": "orbital make-up of the electronic states", "method": {"name": "r²SCAN, with Löwdin's projections of the states", "program": "our DFT code", "known_error": "In our tests on 61 crystals, our DFT code and VASP agreed within 0.05 eV on a centre and 1 point on a share nine times in ten, but another choice of orbitals often changes a share by 10 to 60% of itself, and typically moves a centre by 0.1 eV, or by 0.3 for an early metal's d and 0.7 for a metal's p."}, "notes": ["Our DFT code projects the states on free atoms' orbitals, made orthogonal by Löwdin's method, and our own script averages over energy, so counts and shares are approximate.", "A shell's centre is the mean energy of the middle 80% of its filled states, over all its element's atoms, and its marks are the means around their 10% and 90% points. Its count includes its share of the bonds, so a formally empty shell has one too.", "Energies are from the Fermi level, and states are counted down to −12 eV, or −17 for Al 3p. A shell may have gaps between its marks, so its centre is a mean and needn't be a level. Weight in a distant band can pull a mark far out, and the centre too.", "Densities of states are of both spins, and are converged to about 5%, except beside narrow peaks and in dips. Those at the Fermi level are averaged over about 0.1 eV, so beside a steep edge they take in its tail.", "These states are calculated without spin–orbit coupling, which would split Au 5d."], "caution": "Some of these results are doubtful; see the notes after them.", "structure": {"cell": {"a": 12.209, "b": 3.874, "c": 9.211, "beta": 136}, "sites": [["Pd", "2a", 0, 0, 0], ["Au", "4i", 0.0516, 0, 0.3571], ["Au", "4i", 0.3367, 0, 0.3311], ["Au", "4i", 0.3373, 0, 0.0085], ["Al", "4i", 0.3432, 0, 0.7158]], "relaxed_in": "r²SCAN", "starting_structure": "a calculated one from the Alexandria database"}, "values": {"filled_shells": {"Pd 4d": {"electrons_per_atom": 9.4, "centre_eV": -3.4, "lower_mark_eV": -6.1, "upper_mark_eV": -1.8}, "Au 5d": {"electrons_per_atom": 9.7, "centre_eV": -4.87, "lower_mark_eV": -6.6, "upper_mark_eV": -2.9}, "Al 3p": {"electrons_per_atom": 2.3, "centre_eV": -4.73, "lower_mark_eV": -7.9, "upper_mark_eV": -0.7}}, "states_at_the_fermi_level_per_eV_per_atom": 0.3, "mean_states_per_eV_per_atom_in_ranges_from_the_fermi_level": {"−1.5 to 0 eV": 0.29, "−0.3 to 0 eV": 0.32, "0 to 0.3 eV": 0.3, "0 to 1.5 eV": 0.28}, "shares_at_the_fermi_level_percent": {"Al 3p": 27, "Au 5d": 21, "Pd 4d": 9, "the rest": 43}, "states_at_the_fermi_level_per_eV_per_atom_of_its_element": {"Pd 4d": 0.24, "Au 5d": 0.092, "Al 3p": 0.36}}, "ground_state": {"method": "r²SCAN", "program": "our DFT code", "energy_above_hull_meV_per_atom": 26, "magnetic_order": "none"}, "notes_on_the_results": {"notes": ["Within 1.5 eV of the Fermi level the density of states, per eV and atom and averaged over about 0.1 eV, is highest (0.33) at −0.25 eV. Within 1.5 eV of the Fermi level it is lowest (0.25) at −1.10 eV.", "The rest of the states lies in shells that aren't named, such as most elements' outer s, or in no orbital, as between the atoms. At the Fermi level it is so large that the named shells are a poor description. Most metals' empty p shells aren't projected on, so their neighbours' counts and shares take in part of that weight.", "The remaining notes are on the crystal's structure and ground state.", "The crystal's relaxation moved far from the starting structure."]}, "run_times": {"this_property": ["Our DFT code, r²SCAN single point with density of states (9 atoms, 10×10×10 k-mesh, 18×18×18 k-mesh for the density of states): 88 s on 16 vCPUs (AMD EPYC)."]}}